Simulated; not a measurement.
{"formula": "Sr6Rh5O15", "space_group": "R32", "property": "effective masses", "method": {"name": "r²SCAN without spin–orbit coupling or phonons, as the bare bands' conductivity masses, averaged over each edge's carriers at 300 K", "program": "The DFT code and BoltzTraP2 26.3.1", "known_error": "We have no test on magnets or on bands as narrow as its electrons' and holes', whose masses depend strongly on the functional, and whose real carriers often hop as small polarons."}, "notes": ["A carrier's mass is the harmonic mean over directions.", "The distance to the next band is the least at one k-point, among the states within 0.1 eV of the edge.", "The masses are averaged over magnetic domains.", "The moments are held in their order, which a real crystal may have lost at 300 K. Another order, even of nearly the same energy, can halve or double a heavy mass.", "The remaining notes are on the crystal's structure and ground state.", "r²SCAN can choose the wrong magnetic order, or give one to a crystal that really has none."], "caution": "Some of these results are doubtful; see the notes after them.", "values": {"electron_mass_mₑ": 26, "electron_masses_by_direction_mₑ": {"in the ab plane": 35, "along c": 18}, "electron_density_of_states_mass_mₑ": 11, "effective_density_of_conduction_states_at_300_K_per_cm3": 9.2e+20, "distance_to_the_next_conduction_band_of_its_spin_eV": 0.0, "hole_mass_mₑ": 7.0, "hole_masses_by_direction_mₑ": {"in the ab plane": 9.8, "along c": 4.5}, "hole_density_of_states_mass_mₑ": 5.1, "effective_density_of_valence_states_at_300_K_per_cm3": 2.9e+20, "distance_to_the_next_valence_band_of_its_spin_eV": 0.12}, "structure": {"cell": {"a": 9.666, "c": 13.062}, "sites": [["Sr", "9d", 0.6443, 0, 0], ["Sr", "9e", 0.3187, 0, 0.5], ["Rh", "3a", 0, 0, 0], ["Rh", "6c", 0, 0, 0.2083], ["Rh", "6c", 0, 0, 0.4029], ["O", "9e", 0.8361, 0, 0.5], ["O", "18f", 0.0177, 0.1744, 0.6917], ["O", "18f", 0.043, 0.872, 0.1073]], "relaxed_in": "r²SCAN", "starting_structure": "a calculated one from the Materials Project"}, "ground_state": {"method": "r²SCAN", "program": "dft", "energy_above_hull_meV_per_atom": 0, "magnetic_order": "antiferromagnetic"}, "notes_on_the_results": {"notes": ["The gap of these bands, 0.30 eV, is well under HSE06's, 1.54, but HSE06 can overstate the gaps of such compounds, so either may be the nearer.", "The real crystal may be a metal, without these band edges.", "The magnetic cell is twice as large as the crystal's primitive cell. That folds the bands, so the next band can be the same one, brought from another wavevector.", "The remaining notes are on the crystal's structure and ground state.", "In its magnetic order, a distortion shifts atoms by up to 0.04 Å, which is averaged out in the structure that is given.", "Without a U, the gap in r²SCAN of a compound with moments on an open d shell can be several times too narrow.", "The ground state leaves out spin–orbit coupling, which is strong on Rh, and can change or remove the moments, and with them the order and any gap."]}, "run_times": {"this_property": ["r²SCAN single point with band energies, 6 runs (52 atoms, 64 k-points, spin-polarised): from 91 s (bands at 25 k-points) to 5.7 min (bands at 160 k-points) on 16 vCPUs (AMD EPYC), summing to 27 min.", "BoltzTraP2, band interpolation and Boltzmann transport (52 atoms, 22 bands, 111 irreducible k-points): 4 s on 4 vCPUs (AMD EPYC).", "Together these used 7.1 vCPU-hours."]}}